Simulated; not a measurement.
{"formula": "SrSnSi3O9", "space_group": "P-6c2", "property": "point defect", "of": {"defect": "Sr vacancy"}, "method": {"name": "r²SCAN supercell at one k-point, searched from several starting structures in PBEsol, corrected for its size, and set against HSE06's band edges", "program": "VASP 6.6.1, with our DFT code for the band edges and the permittivity, and pydefect 0.10.1 for the correction", "known_error": "This sort of defect wasn't checked systematically, but donors' levels deeper than 0.1 eV were 0.4 eV from measured ones on average, and anion vacancies' 0.6 eV, and localised holes were up to 0.8 eV too deep; formation energies were 0.5 eV off for Schottky and Frenkel pairs, nearly all in halides, and a like calculation of neutral oxygen vacancies was 0.8 eV off."}, "notes": ["Charges from +2 to −2 were calculated, in a supercell of 84 atoms whose images lie 9.9 Å apart. There, at one mean-value k-point, away from Γ, VASP relaxed 26 defect structures with PBEsol, and then, with r²SCAN, the best at each charge that the defect held. A relaxation stops, often at its first step in the second functional, once it is predicted to gain under 4 meV more in the first or 8 meV in the second, and that gain is counted. One that runs out of steps may have up to 50 meV left. The size correction (after Kumagai and Oba) uses a static permittivity of 7.2 to 7.6 by axis.", "At a charge of 0 or above, the vacancy's holes can bond the anions around it in many ways. So further starting structures brought those anions together, or moved one towards the empty site. The most promising new structures, if any, were also relaxed in r²SCAN, and count where it finds them clearly lower. A still lower one isn't ruled out.", "The remaining notes are on the crystal's structure and ground state.", "The gap in r²SCAN is typically 20 to 30% too narrow, by our tests."], "caution": "Some of these results are doubtful; see the notes after them.", "values": {"host_band_gap_eV": 5.73, "stable_charges": [0, -1, -2], "further_charges_may_be_stable": true, "transition_levels": [{"charges": "0/-1", "above_valence_band_eV": null, "below_conduction_band_eV": null}, {"charges": "-1/-2", "above_valence_band_eV": 2.08, "below_conduction_band_eV": 3.65, "kind": "hole localised at the defect"}], "formation_energy_with_fermi_level_at_valence_band_top_eV": {"0": null, "-1": 6.23, "-2": 8.31}, "formation_energy_with_fermi_level_in_mid_gap_eV": 2.58, "growth_for_these_energies": {"favours_the_defect": "most", "chemical_potentials_from_elements_at_0_K_eV": {"Sr": -6.32}, "in_equilibrium_with": ["O₂ gas at 1000 K and 1 bar", "solid SiO₂ from the Materials Project", "solid SnO₂ from the Materials Project"]}, "opposite_growth": {"chemical_potentials_from_elements_at_0_K_eV": {"Sr": -4.42}, "in_equilibrium_with": ["elemental Sn", "solid SrSiO₃ from the Materials Project"], "adds_to_formation_energy_eV": 1.89}, "unpaired_electrons": {"-1": 1, "-2": 0}, "capture_of_a_carrier": {"charge_before": -1, "captures": "electron", "zero_phonon_line_eV": 3.65, "relaxation_energy_eV": 1.44, "mean_phonon_energy_meV": 77, "huang_rhys_factor": 18.6, "classical_barrier_to_nonradiative_capture_eV": 0.85, "emission_peak_if_radiative_eV": 2.21, "emission_width_at_300_K_eV": 0.83}}, "structure": {"cell": {"a": 6.614, "c": 9.902}, "sites": [["Sr", "2a", 0, 0, 0], ["Sn", "2c", "1/3", "2/3", 0], ["Si", "6k", 0.4379, 0.0497, 0.25], ["O", "6k", 0.4157, 0.2852, 0.25], ["O", "12l", 0.0873, 0.3969, 0.1135]], "relaxed_in": "r²SCAN", "starting_structure": "a guess, made by putting other elements into another crystal's structure, and relaxing or resizing it with learned potentials"}, "ground_state": {"method": "r²SCAN", "program": "our DFT code", "energy_above_hull_meV_per_atom": 0, "magnetic_order": "none"}, "notes_on_the_results": {"notes": ["Aligned by the mean electrostatic potential, HSE06's valence-band top lies 0.86 eV below r²SCAN's, and its conduction-band bottom 0.28 eV above r²SCAN's, whose gap is 4.59 eV with the supercell's settings. These values leave out spin–orbit coupling, which hardly changes the ground state's gap. Unless it is said below, a deep level stays put while those edges move, so its depth changes by that edge's shift.", "The level (0/−1) isn't given: a further hole may well be held like the one before it, but this method can't show how deeply. At the level (−1/−2) the hole is localised on a single O (one with 1 Si and 1 Sn neighbours). Its energy is taken from the orbital that it empties, in the distorted cell with that orbital filled, since r²SCAN would spread it out, and moves with the valence-band top from r²SCAN to HSE06. It isn't known whether the defect can turn positive.", "At a charge of −2, its 6 nearest O (at first 2.64 Å away) move about 0.2 Å outwards. At a charge of −1 the defect has the localised hole. 83% of its orbital is on one O. The O's bond to Si, of 1.58 Å, lengthens by 0.09 Å, and its bond to Sn, of 1.99 Å, lengthens by 0.19 Å.", "At a charge of −1 the defect can capture an electron from the conduction-band bottom, which frees 3.65 eV. The atoms then move, by 2.7 amu^½ Å in mass-weighted distance, and give 1.44 eV to phonons, so the emission peaks at 2.21 eV. Of that relaxation, 0.40 eV is the correction for the cell's size, mostly for the ions' polarisation beyond it. The motion and its forces are only those within the cell. By the forces that set off that motion, the phonons' mean energy is 77 meV, and so the Huang–Rhys factor is 19. That makes the band 0.79 eV wide at half its height in the cold, and 0.83 eV at 300 K. The two states' parabolas cross 0.85 eV up, which is the classical barrier to capture without light. Any error in HSE06's gap passes into these energies. Stiff modes rule the phonons' mean energy, so the Huang–Rhys factor is a lower bound. The electron is taken from its band's edge, though by this method it first traps itself in this crystal, by 0.42 eV, which would lower the zero-phonon line by as much. In our tests in GaN, this method's emission peaks were 0.15 to 0.9 eV too low.", "These further numbers aren't settled. A state at a charge of 0 isn't counted, since this method can't put a further, loosely held hole on the same footing as the trapped first one. If it is counted, then by r²SCAN's own states, at +2, +1, 0, −1 and −2, without the trapped one, (0/−1) lies 0.30 eV above the valence-band top. A carrier in a wide orbital is counted from its band edge there, and moves with it from r²SCAN to HSE06. The energy of so spread a hole depends on the cell. At its one k-point, the perfect crystal's highest filled level lies 0.06 eV below the valence-band top.", "By this method a hole also traps itself in the perfect crystal, by 0.76 eV, so no more than the rest of its depth binds it to the defect.", "These numbers aren't settled, and are only for information. With the Fermi level at the valence-band top, the formation energy came out at 5.98 eV or less at a charge of 0. A bound isn't a run's energy, but that of the next charge with a weakly bound carrier added.", "With the Fermi level at the valence-band top, the formation energy is 7.38 eV at a charge of +1. By these runs that charge is never stable, and in a larger cell the defect may not keep it.", "O₂ is taken as no richer than at 1000 K and 1 bar, and all else is at 0 K. With the Fermi level less than 1.57 eV below the conduction-band bottom its energy is below zero, so it would form until it had pushed the Fermi level back.", "HSE06 often makes so wide a gap too narrow, by a few tenths of an eV or, in the widest, by over 2 eV, so levels may lie further from one edge or both than is given, and one just inside the true gap may be missed. The edges' error also passes into the formation energies of charged states, and of those with a shallow or localised carrier."]}, "run_times": {"this_property": ["Our DFT code, r²SCAN single point (28 atoms, 48 k-points): 28 s on 4 vCPUs (Intel Xeon).", "Our DFT code, HSE06 single point with band energies (28 atoms, 18 k-points, bands at 1 k-point): 35 s on 16 vCPUs (AMD EPYC).", "Our DFT code, r²SCAN single point with band energies (28 atoms, 75 k-points, bands at 4 k-points): 21 s on 4 vCPUs (Intel Xeon).", "Our DFT code, r²SCAN DFPT Γ-point phonons, permittivity and Born charges with their ground state (28 atoms, 48 k-points, further k-points of its own for the field's response): 81 s on 16 vCPUs (AMD EPYC).", "pydefect, finite-size charge corrections, 30 runs: 2 to 3 s each on 4 vCPUs (AMD EPYC), summing to 78 s.", "Its runs, timed or not, include those on the perfect crystal, and any on an element, but not those behind its hull of competing phases."]}}